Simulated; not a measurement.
{"formula": "Ti7Sn4", "space_group": "R-3m", "property": "Mössbauer parameters", "of": {"nucleus": "119Sn"}, "method": {"name": "r²SCAN", "program": "dft", "known_error": "In our tests its isomer shifts missed 27 measured ones by 0.12 mm/s on average, and its splittings were typically a quarter off, and too large for tin(II)."}, "notes": ["The parameters are for atoms at rest. Velocities are for the γ ray of 23.87 keV. The splitting has the sign of eQVzz, for the excited level's tabulated quadrupole moment Q of −132 mb (Stone, IAEA, INDC(NDS)-0833, 2021). A site's number counts its element's sites in the structure's order.", "The hyperfine field rests on the calculated magnetic order, leaves out its orbital and dipolar parts, and isn't given as a value. At Sb in Pd₂MnSb it was 15% too large (Phys. Rev. C 13, OSTI 7362589).", "The isomer shift is against CaSnO₃ or SnO₂, from the density at the nucleus by a straight line that is fitted to the measured shifts of 27 sites. How well it ranks similar crystals hasn't been tested.", "Spin–orbit coupling is left out, which can move the gradients at and beside Sn. In our tests it moved some heavy elements' by next to nothing, and Bi's in Bi₂Se₃ by over half.", "The gradients are those of the magnetic state, whose order, uneven filling of the orbitals or slight distortion can give a site a gradient or an asymmetry that the structure's symmetry forbids.", "The remaining notes are on the crystal's structure and ground state.", "r²SCAN can give a metal moments that are too large, or that the real one lacks, and can choose the wrong order."], "structure": {"cell": {"a": 5.735, "c": 22.25}, "sites": [["Ti", "3a", 0, 0, 0], ["Ti", "18h", 0.1625, 0.8375, 0.4402], ["Sn", "6c", 0, 0, 0.1226], ["Sn", "6c", 0, 0, 0.332]], "relaxed_in": "r²SCAN", "starting_structure": "a calculated one from the Open Quantum Materials Database"}, "values": {"sites": {"Sn1": {"isomer_shift_mm_per_s": 1.62, "quadrupole_splitting_mm_per_s": 0.11, "Vzz_1e21_V_per_m2": -1.28, "asymmetry": 0, "Vzz_axis": "along c (towards a neighbouring Ti)", "contact_hyperfine_field_T": null}, "Sn2": {"isomer_shift_mm_per_s": 1.8, "quadrupole_splitting_mm_per_s": 1.9, "Vzz_1e21_V_per_m2": -22.9, "asymmetry": 0, "Vzz_axis": "along c", "contact_hyperfine_field_T": null}}, "mean_isomer_shift_mm_per_s": 1.71}, "ground_state": {"method": "r²SCAN", "program": "dft", "energy_above_hull_meV_per_atom": 30, "magnetic_order": "antiferromagnetic"}, "notes_on_the_results": {"notes": ["At Sn1 the calculation gives a contact hyperfine field of size 11.0 T.", "At Sn2 the calculation gives a contact hyperfine field of size 21.0 T.", "By Löwdin's projections, Sn1's valence shell holds 1.38 s and 3.40 p electrons, of which the p orbital along the axis of Vzz holds 1.13 electrons, and the two across it 1.13 each on average; Sn2's valence shell holds 1.45 s and 3.18 p electrons, of which the p orbital along the axis of Vzz holds 1.21 electrons, and the two across it 0.99 each on average. These counts move charge from anions to cations, so they compare only between sites with like neighbours, and to about 0.03 electron. In our tests such counts followed large changes of a gradient, but not always those of about 10%. In a few test crystals an s electron was worth about +3.6 mm/s of shift, and a p electron −0.4."]}, "run_times": {"this_property": ["r²SCAN single point with electric field gradients, 2 runs (22 atoms, spin-polarised): 1.7 min (338 k-points) and 3.6 min (578 k-points) on 16 vCPUs.", "r²SCAN single point (22 atoms, 392 k-points, spin-polarised): 2.1 min on 16 vCPUs (AMD EPYC).", "Together these used 2.0 vCPU-hours."]}}